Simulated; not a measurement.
{"material": "amorphous Ga₅₉Sn₃₃In₈ oxide", "family": "amorphous oxide semiconductors", "design": {"base": "Ga", "second": "In", "second_percent": 8, "third": "Sn", "third_percent": 33, "fourth": null, "fourth_percent": 0}, "nominal_atomic_percent": {"Ga": 22.14, "In": 3.0, "O": 62.48, "Sn": 12.38}, "method": "One cell of this glass, which learned potentials quenched from the melt and DFT then relaxed. One cell's values scatter about the glass's. Springs kept the hot anions from pairing. So fast a quench leaves more disorder than a real glass has, and the composition may really crystallise or unmix. VASP then calculated the cells in r²SCAN+rVV10 at one k-point, without spin. A cell counts as relaxed if no force is over 0.15 eV/Å. A learned potential proposes how the ions follow a strain or a field, and directions in which it slides are pinned. That can leave one cell's modulus a fifth too high. The moduli are Voigt's averages, an upper bound. Neighbours are counted within 1.32 times the cation's usual distance to its three nearest anions, and their means are over the cations. The mean bond length averages each kind of bond's median. The formation energy is from the elements' crystals and molecules, whose runs had their own cutoff and k-meshes, with no correction. The electrons' responses are plain r²SCAN's. ε∞ is from our DFT code, by perturbation theory on a 3×3×3 mesh, with the cells as VASP had relaxed them. The ions' part of κ is VASP's, with Born charges from a finite field at one k-point. The spectrum is VASP's, of independent electrons on a 3×3×3 mesh, with the empty bands raised by HSE06's shift. Tauc's line is fitted where α is 30,000 to 200,000 per cm, and no gap is given where it ends well below the cells' lowest transitions. The index is at 633 nm, from our DFT code's ε∞, with that spectrum's dispersion.", "check_against_measurements": {"summary": "Against measurements on dense films and bulk glasses of oxides and oxynitrides, this method's mean error, and its root-mean-square error in a change, were: density 1% low and 5% (45 cases); Young's modulus 18% low and 21% (29 cases); index 1% high and 3% (34 cases); dielectric constant κ 3% low and 37% (76 cases); Tauc gap 13% low and 23% (31 cases, and 1 with no value). Over amorphous materials of all sorts, they were 1% high and 2% for 50 bond lengths, and 1% high and 13% for 53 coordination numbers. No formation energy or thermal conductivity was compared. Those cases had ε∞ from VASP's finite field at one k-point, so the index and κ with our DFT code's ε∞ haven't been compared with measurements.", "properties": {"density": {"bar": "met", "least_change_taken_as_resolved": "12%"}, "Young's modulus": {"bar": "missed, with an error in a change of 21% (23% among films), against a bar of 11% and 64% for predicting no change", "least_change_taken_as_resolved": "26%"}, "refractive index": {"bar": "missed, with an error in a change of 4.1% among films, against a bar of 3.5% and 19% for predicting no change", "least_change_taken_as_resolved": "7%"}, "dielectric constant κ": {"bar": "missed, with an error in a change of 37% (45% among films), against a bar of 15% and 90% for predicting no change", "least_change_taken_as_resolved": "57%"}, "mean bond length": {"bar": "missed, with an error in a change of 2.7% among films, against a bar of 2% and 22% for predicting no change", "least_change_taken_as_resolved": "4%"}, "mean coordination number": {"bar": "missed, with an error in a change of 13% (15% among films), against a bar of 10% and 69% for predicting no change", "least_change_taken_as_resolved": "17%"}}}, "atoms_in_the_cell": {"Ga": 23, "In": 3, "O": 63, "Sn": 12}, "density_g_per_cm3": 5.915, "youngs_modulus_gpa": 134.193, "mean_coordination": 5.105, "mean_bond_length_angstrom": 1.981, "formation_energy_ev_per_atom": -1.894, "static_dielectric_constant": 12.472, "refractive_index": 2.024, "bulk_modulus_gpa": 112.815, "shear_modulus_gpa": 51.543, "electronic_dielectric_constant": 3.942, "hse06_gap_between_levels_at_gamma_ev": 2.788, "failures": [], "structure_from_the_learned_potential": {"cubic_cell_side_angstrom": 10.742, "positions_angstrom": {"Ga": [[7.857, 2.643, 10.22], [2.84, 8.82, 2.852], [10.511, 9.378, 3.491], [5.788, 7.609, 6.373], [5.174, 9.849, 10.437], [3.038, 4.864, 10.736], [3.06, 2.751, 1.834], [10.61, 8.923, 8.461], [0.584, 2.82, 4.219], [7.675, 7.896, 8.985], [8.625, 4.187, 5.615], [5.978, 9.336, 3.014], [10.06, 1.546, 1.351], [1.023, 5.855, 8.706], [6.741, 5.252, 0.065], [8.272, 10.5, 10.288], [2.467, 8.498, 6.442], [6.253, 1.395, 1.652], [2.034, 10.642, 10.607], [1.452, 0.879, 7.164], [2.293, 8.015, 10.709], [8.847, 4.201, 2.29], [3.421, 5.529, 6.046]], "In": [[1.125, 5.879, 2.644], [8.58, 0.942, 4.052], [5.55, 0.53, 6.801]], "O": [[6.177, 9.347, 6.469], [10.622, 0.011, 7.708], [7.067, 2.13, 3.219], [8.353, 4.991, 3.897], [7.331, 9.964, 4.017], [10.461, 7.0, 9.274], [6.92, 9.318, 9.91], [3.982, 7.854, 7.325], [10.527, 7.331, 4.06], [9.574, 5.52, 6.441], [2.762, 10.342, 6.361], [9.648, 9.25, 10.243], [6.397, 6.923, 8.057], [5.939, 10.286, 1.445], [1.577, 9.251, 9.451], [3.373, 3.032, 10.702], [2.013, 1.917, 3.094], [5.109, 2.4, 7.769], [2.308, 1.435, 8.775], [10.19, 2.989, 2.563], [8.78, 8.693, 7.753], [0.962, 7.082, 0.959], [4.643, 1.467, 5.12], [4.944, 10.721, 8.722], [6.32, 7.471, 2.83], [6.072, 1.96, 10.63], [0.166, 2.566, 7.697], [4.916, 5.585, 10.555], [7.635, 3.934, 0.979], [0.784, 7.999, 7.044], [0.921, 1.263, 0.365], [9.579, 5.886, 1.884], [9.179, 8.466, 2.239], [3.793, 4.436, 4.533], [4.219, 9.723, 3.678], [3.765, 0.391, 0.19], [9.775, 9.994, 5.08], [0.807, 4.702, 4.322], [1.609, 9.641, 3.946], [7.68, 7.458, 5.315], [9.606, 2.512, 5.178], [1.299, 4.445, 9.883], [6.523, 4.036, 5.526], [2.16, 9.369, 1.26], [5.696, 4.607, 2.612], [2.37, 7.006, 5.229], [4.492, 5.134, 7.628], [8.154, 3.31, 7.244], [10.161, 0.35, 2.77], [9.738, 2.833, 10.553], [2.547, 4.564, 1.759], [1.712, 5.322, 7.085], [7.882, 6.766, 10.486], [1.539, 1.716, 5.501], [7.756, 0.66, 6.248], [4.623, 2.067, 2.474], [2.628, 6.437, 9.652], [4.95, 6.541, 5.247], [4.228, 8.264, 10.364], [6.999, 4.175, 9.32], [3.179, 7.042, 2.566], [8.251, 1.007, 0.927], [8.224, 1.148, 9.02]], "Sn": [[0.462, 6.301, 5.731], [6.228, 4.006, 7.509], [4.771, 6.121, 3.335], [9.208, 1.584, 7.302], [4.527, 6.812, 8.943], [8.123, 9.334, 5.912], [5.407, 3.147, 4.059], [4.346, 1.73, 9.517], [2.893, 0.57, 4.469], [8.442, 6.994, 3.499], [9.752, 7.408, 0.48], [0.735, 2.604, 9.582]]}}, "structure_relaxed_by_dft": {"cubic_cell_side_angstrom": 10.714, "positions_angstrom": {"Ga": [[7.834, 2.657, 10.177], [2.83, 8.797, 2.839], [10.488, 9.343, 3.497], [5.8, 7.57, 6.338], [5.162, 9.825, 10.409], [3.012, 4.871, 10.706], [3.046, 2.721, 1.803], [10.579, 8.905, 8.444], [0.597, 2.809, 4.215], [7.66, 7.844, 8.967], [8.605, 4.18, 5.614], [5.976, 9.304, 2.998], [10.041, 1.536, 1.351], [0.994, 5.841, 8.664], [6.689, 5.232, 0.132], [8.247, 10.469, 10.265], [2.47, 8.479, 6.417], [6.26, 1.395, 1.644], [2.034, 10.628, 10.556], [1.461, 0.876, 7.148], [2.285, 7.999, 10.677], [8.825, 4.171, 2.3], [3.408, 5.503, 6.021]], "In": [[1.105, 5.853, 2.626], [8.568, 0.943, 4.041], [5.524, 0.528, 6.779]], "O": [[6.159, 9.32, 6.466], [10.593, 0.017, 7.689], [7.07, 2.147, 3.217], [8.328, 4.983, 3.898], [7.328, 9.934, 4.009], [10.396, 6.978, 9.251], [6.899, 9.288, 9.857], [3.982, 7.826, 7.293], [10.481, 7.321, 4.053], [9.548, 5.523, 6.447], [2.781, 10.325, 6.352], [9.642, 9.237, 10.233], [6.386, 6.867, 8.032], [5.945, 10.252, 1.431], [1.581, 9.23, 9.4], [3.36, 3.036, 10.65], [2.007, 1.89, 3.077], [5.102, 2.406, 7.745], [2.3, 1.42, 8.766], [10.181, 2.974, 2.572], [8.756, 8.669, 7.736], [0.954, 7.061, 0.948], [4.635, 1.469, 5.098], [4.912, 10.684, 8.689], [6.311, 7.435, 2.813], [6.059, 1.947, 10.585], [0.172, 2.576, 7.674], [4.871, 5.57, 10.537], [7.608, 3.894, 0.996], [0.785, 7.971, 7.026], [0.936, 1.283, 0.379], [9.559, 5.854, 1.873], [9.14, 8.444, 2.226], [3.782, 4.408, 4.497], [4.221, 9.695, 3.667], [3.764, 0.404, 0.208], [9.759, 9.974, 5.092], [0.797, 4.696, 4.317], [1.614, 9.61, 3.963], [7.654, 7.439, 5.315], [9.584, 2.507, 5.179], [1.272, 4.447, 9.869], [6.507, 4.015, 5.513], [2.127, 9.361, 1.258], [5.69, 4.606, 2.565], [2.366, 6.99, 5.19], [4.465, 5.114, 7.613], [8.137, 3.32, 7.259], [10.148, 0.337, 2.769], [9.712, 2.838, 10.531], [2.526, 4.543, 1.76], [1.709, 5.29, 7.053], [7.841, 6.743, 10.5], [1.55, 1.719, 5.49], [7.723, 0.676, 6.232], [4.622, 2.06, 2.456], [2.605, 6.432, 9.591], [4.935, 6.512, 5.215], [4.216, 8.236, 10.345], [6.963, 4.192, 9.318], [3.168, 7.022, 2.518], [8.228, 0.998, 0.946], [8.217, 1.148, 8.997]], "Sn": [[0.462, 6.289, 5.712], [6.212, 4.022, 7.5], [4.74, 6.098, 3.305], [9.188, 1.59, 7.276], [4.512, 6.797, 8.915], [8.099, 9.323, 5.912], [5.401, 3.141, 4.035], [4.338, 1.73, 9.483], [2.898, 0.57, 4.449], [8.402, 6.98, 3.489], [9.717, 7.387, 0.485], [0.73, 2.608, 9.557]]}}, "run_times": ["r²SCAN response to a field in our DFT code, 4 runs (96 to 104 atoms): 27 to 31 s each on one H100."]}